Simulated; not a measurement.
{"formula": "Mg2TiO4", "space_group": "Fd-3m", "property": "point defect", "of": {"defect": "interstitial H"}, "method": {"name": "HSE06 supercell at one k-point, with the atoms held where r²SCAN left them after a search in PBEsol, and corrected for its size", "program": "VASP 6.6.1, with our DFT code for the band gap and the permittivities, and pydefect 0.10.1 for the correction", "known_error": "Hydrogen's levels were 0.09 eV from measured ones on average in eight semiconductors, though in wide gaps it came out deep where a shallow state is also seen."}, "notes": ["Charges from +1 to −1 were calculated, in a supercell of 84 atoms whose images lie 10.3 Å apart. There, at one mean-value k-point, away from Γ, VASP relaxed ten defect structures with PBEsol, and then, with r²SCAN, the best at each charge that the defect held. A relaxation stops, often at its first step in the second functional, once it is predicted to gain under 4 meV more in the first or 8 meV in the second, and that gain is counted. One that runs out of steps may have up to 50 meV left. The size correction (after Kumagai and Oba) uses a static permittivity of 9.6.", "Only its likeliest places were calculated, so a lower one may have been missed. Only the nearest neighbours are listed, so longer bonds may be left out.", "In such a compound of Ti, HSE06's gap may be too wide as well as too narrow, and the levels' depths err with it.", "The remaining notes are on the crystal's structure and ground state.", "In a wide-gap oxide of Ti, V, Nb, Ta, Mo or W, the gap in r²SCAN is typically 0 to 15% below the measured edge of absorption, by our tests."], "values": {"host_band_gap_eV": 6.3, "stable_charges": [1, -1], "further_charges_may_be_stable": true, "transition_levels": [{"charges": "+1/-1", "above_valence_band_eV": 4.41, "below_conduction_band_eV": 1.89}]}, "structure": {"origin_choice": 2, "cell": {"a": 8.378}, "sites": [["Mg", "16c", 0, 0, 0], ["Ti", "8b", 0.375, 0.375, 0.375], ["O", "32e", 0.2482, 0.2482, 0.2482]], "relaxed_in": "r²SCAN", "starting_structure": "a calculated one from the Open Quantum Materials Database"}, "ground_state": {"method": "r²SCAN", "program": "our DFT code", "energy_above_hull_meV_per_atom": 0, "magnetic_order": "none"}, "notes_on_the_results": {"notes": ["VASP then ran HSE06 on three of the defect's structures and on the perfect cell, with the atoms held. Those are the states that were stable in r²SCAN or might become so, and the hybrid hasn't tested any other charge. The valence-band top is the perfect cell's highest level, moved by r²SCAN's step from its k-point to the true top, and the gap of 6.3 eV is HSE06's by our DFT code.", "As the Fermi level rises through the gap, the defect's charge goes from +1 to −1. (+1/−1) lies 4.41 eV above the valence-band top and 1.89 eV below the conduction-band bottom. It takes more than one electron at once, but there the charge 0 lies 0.10 eV higher, so near that a negative U isn't shown.", "Counting from the valence-band top, the study from r²SCAN's energies, in the same gap, has (+1/−1) at 4.30 eV.", "At a charge of +1, it has 1 O at 1.05 Å. At a charge of −1, it has 2 Ti at 1.70 Å."]}, "run_times": {"this_property": ["Our DFT code, r²SCAN single point (14 atoms, 4×4×4 k-mesh): 5 s on 4 vCPUs (AMD EPYC).", "Our DFT code, HSE06 single point with band energies (14 atoms, 4×4×4 k-mesh, bands at 1 k-point): 31 s on 16 vCPUs (AMD EPYC).", "Our DFT code, r²SCAN single point with band energies (14 atoms, 5×5×5 k-mesh, bands at 4 k-points): 9 s on 4 vCPUs (AMD EPYC).", "Our DFT code, r²SCAN DFPT Γ-point phonons, permittivity and Born charges with their ground state (14 atoms, 4×4×4 k-mesh, further k-points of its own for the field's response): 22 s on 16 vCPUs (AMD EPYC).", "pydefect, finite-size charge corrections, 12 runs: 2 to 3 s each on 4 vCPUs (AMD EPYC), summing to 32 s.", "Its runs, timed or not, include those on the perfect crystal, and the semilocal search for the defect's structures."]}}